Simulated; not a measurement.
{"formula": "K3TeO4F", "space_group": "P-43m", "property": "spin–orbit splittings at the band edges", "method": {"name": "r²SCAN with spin–orbit coupling", "program": "dft", "known_error": "In our tests on 11 semiconductors with no atom heavier than tellurium, r²SCAN's split-off energies were typically 5% under the measured ones (in Carrier and Wei, arXiv:cond-mat/0403409), while its gaps are usually too narrow, and its spin splittings have had only one test against measurement (Sakano et al., arXiv:1205.3005)."}, "notes": ["The bands, and so the gap, were made self-consistent with spin–orbit coupling, with no atom moved.", "The remaining notes are on the crystal's structure and ground state.", "The gap in r²SCAN is typically 20 to 30% too narrow, by our tests."], "values": {"r²SCAN_gap_without_the_coupling_eV": 3.69, "r²SCAN_gap_with_the_coupling_eV": 3.68, "valence_top_at": "Γ", "conduction_bottom_at": "Γ", "valence_spin_splitting_meV": 0, "conduction_spin_splitting_meV": 0, "conduction_spin_splitting_coefficient_α_eV_Å": "under 0.05"}, "structure": {"cell": {"a": 5.662}, "sites": [["K", "3c", 0, 0.5, 0.5], ["Te", "1a", 0, 0, 0], ["O", "4e", 0.1856, 0.1856, 0.1856], ["F", "1b", 0.5, 0.5, 0.5]], "relaxed_in": "r²SCAN", "starting_structure": "a calculated one, made by putting other elements into a structure from the Materials Project or the Crystallography Open Database and relaxing it with the learned potential PET-OMat"}, "ground_state": {"method": "r²SCAN", "program": "dft", "energy_above_hull_meV_per_atom": 49, "magnetic_order": "none"}, "notes_on_the_results": {"notes": ["Without the coupling, neither edge is a threefold level that lies clear of the other bands, so no split-off energy is given.", "Spins at the valence edge: the band's two branches lie within 1 meV of each other. At Γ the level is fourfold, or nearly, so no one linear coefficient describes it.", "Spins at the conduction edge: the band's two branches lie within 1 meV of each other. Near Γ they have no splitting that is linear in k, or one with a coefficient under 0.05 eV Å."]}, "run_times": {"this_property": ["r²SCAN+SOC single point with band energies (9 atoms, 54 k-points, with a search for the band edges over many further k-points): 23 s on 16 vCPUs (Intel Xeon)."]}}